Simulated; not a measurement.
{"fragment": "CH2CCHCH", "formula": "C4H4", "face": "Ru(10-15)", "about": "Part of a network of reactions for the thermal atomic layer deposition of Ru on itself. The slab was cut from the crystal at rev-vdW-DF2's lattice (a = 2.711, c = 4.276 Å), and is 7.2 Å thick, with its lowest 50% of atoms held. It has narrow (0001) terraces, between steps of both close-packed sorts. In rev-vdW-DF2's tests of this slab with Cl, CO and an adatom, a finer k-mesh than the energies' moved an energy of adsorption by up to 0.01 eV (0.6%), a wider cell (where the site was the same) by 0.01 eV (0.6%), and more held layers by 0.13 eV (7.0%), where the percentages are of those energies' mean size.", "method": "Plane-wave PAW DFT. rev-vdW-DF2 made the structures and vibrations, from starts that learned potentials proposed, and r²SCAN+rVV10, optB88-vdW and RPBE are single points on those structures. optB88-vdW is close kin to rev-vdW-DF2, so their agreement shows little, and RPBE has no dispersion, so it binds large fragments too weakly. A star marks what is adsorbed. Each fragment is alone in its cell on a clean face, where a film that grows is crowded and rough. Energies are electronic, with no zero-point energy unless they say so. The slab is Ru80, with its lowest 40 atoms held, in a cell of 1.35 nm² by 22.5 Å, with a dipole correction. Its k-mesh is 2×2 shifted for structures and 3×3 for energies, which are extrapolated from a Gaussian smearing of 0.2 eV. Each energy had a search for lower electronic states. rev-vdW-DF2's also tested for a magnet, and the other methods have spin only where it found one. Free molecules and solids were relaxed in rev-vdW-DF2 too, in cells and meshes of their own, and each method has one cutoff for them and the slab. Atoms count as bonded within 1.22 times the sum of their covalent radii plus 0.1 Å, and hollows of different stacking aren't told apart. Wavenumbers are with the slab held still, so by the reduced mass the stretch of a bond to one of its atoms is too low, by up to about half where that atom is much the lighter.", "search": "The learned potential PET-MAD relaxed 112 starts, which were made by docking it at random sites. It then tried 64 changes to the lowest. Another learned potential relaxed 144 more starts. DFT relaxed 4 of the proposed structures.", "known_errors": ["Against 9 binding energies of H, O and small molecules on Ru, Rh and Ir, derived from measurements, the mean absolute error was 0.33 eV (29% of the mean size) in rev-vdW-DF2, 0.49 (43%) in r²SCAN+rVV10, 0.33 (29%) in optB88-vdW and 0.29 (25%) in RPBE. In rev-vdW-DF2, all of them were too strong. RPBE's error is mostly that of NH₃ and two alkanes, which it binds too weakly or not at all. In rev-vdW-DF2, 7 differences between them of over 0.2 eV (0.61 on average) were 25% off, and 100% had the right sign. So rev-vdW-DF2 missed our pass mark (0.2 eV and 25%, with differences under 50% off and 85% right in sign). Trends between faces are barely tested. No measured case had a halogen, a precursor or a large ligand, or was on Mo or a compound.", "A random 75 early fragments were searched again, about three times as hard and from another seed. In rev-vdW-DF2 that found a state over 0.1 eV lower (3% of a mean formation energy) in 6 of them, by at most 0.8 eV. The larger ones among them had had about 50 to 65 starts on PET-MAD, where later ones have 112."], "first_starts_that_became_something_else_on_PET-MAD": {"cyclo[C(CH2)CHCH]*": 1, "CHCHCH2C*": 1, "CH2CCCH* + H*": 1}, "formation_energy_eV": {"reaction": "4 CH4(g) → CH2CCHCH* + 6 H2(g)", "rev-vdW-DF2": 2.8, "r²SCAN+rVV10": 3.08, "optB88-vdW": 2.94, "RPBE": 4.46, "range": "1.66 eV, 50% of their mean size (0.28 eV without RPBE)", "signs": "agree"}, "in_rev-vdW-DF2": {"bonded": "C to 2 Ru (×3)", "bonds_to_the_slab_Å": {"C1–Ru(s)": [2.09, 2.14], "C5–Ru(s)": [2.08, 2.1], "C6–Ru(s)": [2.25, 2.46]}, "own_bonds_Å": {"C1–H2": 1.1, "C1–C3": 1.43, "C3–H4": 1.1, "C3–C5": 1.44, "C5–C6": 1.46, "C6–H7": 1.1, "C6–H8": 1.12}, "bader_charge_e": -0.81, "bader_charges_e": {"C1": -0.33, "H2": 0.04, "C3": -0.09, "H4": 0.03, "C5": -0.28, "C6": -0.24, "H7": 0.03, "H8": 0.03}, "work_function_eV": {"clean": 4.87, "with_it": 4.61}, "d_band_centre_of_the_bonded_atoms_when_clean_eV": -1.4, "largest_move_of_a_slab_atom_Å": 0.1, "wavenumbers_cm-1": "132 217 236 323 330 385 500 564 583 627 737 845 898 906 1030 1114 1188 1195 1349 1362 2740 2958 2987 2993", "poses_and_their_eV_above_it_on_the_structures_mesh": [["C to 2 Ru (×3)", 0.0], ["C to 3 Ru (×2); C to 1 Ru (×2)", 0.09], ["C to 2 Ru; C to 1 Ru (×2); C to 3 Ru", 0.18], ["C to 3 Ru (×2); C to 1 Ru (×2)", 0.24]], "structure_Å": "C1 0.00 0.00 0.65; H2 -0.16 -0.85 1.33; C3 0.19 1.28 1.26; H4 0.44 1.30 2.34; C5 -0.13 2.54 0.64; C6 0.31 3.77 1.28; H7 0.66 3.71 2.32; H8 -0.32 4.67 1.08; Ru(s) -0.31 -0.18 -1.41; Ru(s) 1.99 0.08 -0.14; Ru(s) -0.60 2.56 -1.41; Ru(s) 1.80 2.81 -0.12; Ru(s) 1.43 5.47 -0.10"}, "run_times": ["a search for a fragment's poses with the learned potential PET-MAD (88 atoms): 636 s on 16 vCPUs (AMD EPYC).", "relaxations with a learned potential, and not DFT (88 atoms): 17 s on one shared H100.", "rev-vdW-DF2 relaxation of a slab, 5 runs (80 to 88 atoms): 45 to 256 s each on 16 vCPUs (AMD EPYC, Intel Xeon).", "rev-vdW-DF2 single point on a slab, with a search for lower electronic states, 4 runs (80 to 88 atoms): 29 to 620 s each on 16 vCPUs (AMD EPYC, Intel Xeon).", "r²SCAN+rVV10 single point on a slab, with a search for lower electronic states, 2 runs (80 to 88 atoms): 156 to 323 s each on 16 vCPUs (AMD EPYC).", "optB88-vdW single point on a slab, with a search for lower electronic states, 2 runs (80 to 88 atoms): 54 to 67 s each on 16 vCPUs (AMD EPYC).", "RPBE single point on a slab, with a search for lower electronic states, 2 runs (80 to 88 atoms): 37 to 112 s each on 16 vCPUs (AMD EPYC, Intel Xeon).", "rev-vdW-DF2 force constants of an adsorbate by finite differences in the DFT code, 2 runs (88 atoms): 531 to 1,149 s each on 16 vCPUs (AMD EPYC, Intel Xeon)."]}